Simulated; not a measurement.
{"formula": "Y3O4Br", "space_group": "Cmcm", "property": "point defect", "of": {"defect": "N on O's site", "site": ["O", "8f", 0, 0.27, 0.0896]}, "method": {"name": "HSE06 supercell at one k-point, with the atoms held where r²SCAN left them after a search in PBEsol, and corrected for its size", "program": "VASP 6.6.1, with our DFT code for the band gap and the permittivities, and pydefect 0.10.1 for the correction"}, "notes": ["Each charge's spin was chosen at a k-point that splits degenerate levels, and in PBEsol unless another came close there, so a higher one may be the true one. Only the nearest neighbours are listed, so longer bonds may be left out.", "The remaining notes are on the crystal's structure and ground state.", "The gap in r²SCAN is typically 20 to 30% too narrow, by our tests."], "caution": "Some of these results are doubtful; see the notes after them.", "values": {"host_band_gap_eV": 5.77, "stable_charges": null, "transition_levels": [{"charges": "+3/+2", "above_valence_band_eV": 0.84, "below_conduction_band_eV": 4.93}, {"charges": "+2/0", "above_valence_band_eV": null, "below_conduction_band_eV": null}, {"charges": "0/-1", "above_valence_band_eV": 2.3, "below_conduction_band_eV": 3.48}]}, "structure": {"cell": {"a": 4.064, "b": 11.721, "c": 11.616}, "sites": [["Y", "4c", 0, 0.3819, 0.25], ["Y", "8f", 0, 0.3141, 0.603], ["O", "4c", 0, 0.5666, 0.25], ["O", "4c", 0, 0.809, 0.25], ["O", "8f", 0, 0.27, 0.0896], ["Br", "4a", 0, 0, 0]], "relaxed_in": "r²SCAN", "starting_structure": "a calculated one from the Materials Project"}, "ground_state": {"method": "r²SCAN", "program": "our DFT code", "energy_above_hull_meV_per_atom": 0, "magnetic_order": "none"}, "notes_on_the_results": {"notes": ["Charges from +3 to −1 were calculated, in a supercell of 80 atoms whose images lie 11.6 Å apart. There, at one mean-value k-point, away from Γ, VASP relaxed 21 defect structures with PBEsol, and then, with r²SCAN, the best at each charge that the defect held. A relaxation stops, often at its first step in the second functional, once it is predicted to gain under 4 meV more in the first or 8 meV in the second, and that gain is counted. One that runs out of steps may have up to 50 meV left. The size correction (after Kumagai and Oba) uses a static permittivity of 9.4 to 15.0 by axis. Of three sites it is on the one that is lowest at a charge of −1, by 0.03 and 0.40 eV in PBEsol. Its other charges were started only there, and on another site its levels may differ.", "VASP then ran HSE06 on five of the defect's structures and on the perfect cell, with the atoms held. Those are the states that were stable in r²SCAN or might become so, and the hybrid hasn't tested any other charge. The valence-band top is the perfect cell's highest level, moved by r²SCAN's step from its k-point to the true top, and the gap of 5.8 eV is HSE06's by our DFT code.", "The study in r²SCAN has these doubts. The closed shell at a charge of +1 came out unstable beside a stable open one, from whose structure it wasn't started. So a lower form or spin of it may have been missed, and its energy and levels aren't settled. The hybrid ran only on its structures, so a level beside a charge of +1 isn't settled here either.", "As the Fermi level rises through the gap, the defect's charge seems to go from +3 to +2, then 0, then −1. (+3/+2) lies 0.84 eV above the valence-band top and 4.93 eV below the conduction-band bottom. (+2/0) isn't settled, and came out 1.75 eV above the valence-band top and 4.02 eV below the conduction-band bottom. It takes more than one electron at once (negative U), and there the charge +1 lies 0.28 eV higher. (0/−1) lies 2.30 eV above the valence-band top and 3.48 eV below the conduction-band bottom.", "Counting from the valence-band top, the study from r²SCAN's energies, in the same gap, has (+3/+2) at 0.82 eV; (+2/0) at 1.68 eV; (0/−1) at 2.32 eV. Not all of that study's levels are settled.", "At a charge of −1, it has 4 Y at 2.21 to 2.25 Å, where O had 4 Y at 2.26 to 2.30 Å. At a charge of 0, with one unpaired electron and 77% of the atoms' spin on one N, it has 4 Y at 2.31 to 2.35 Å, where O had 4 Y at 2.26 to 2.30 Å. At a charge of +2, with one unpaired electron and 66% of the atoms' spin on one N, it has 1 O at 1.40 Å and 2 Y at 2.34 Å, where O had 4 Y at 2.26 to 2.30 Å (of which 2 Y are now 2.79 to 2.95 Å away), and lies 0.8 Å off the site. At a charge of +3, with two unpaired electrons and 90% of the atoms' spin on one N and one O, it has 1 O at 1.28 Å, where O had 4 Y at 2.26 to 2.30 Å (of which 4 Y are now 2.59 to 2.72 Å away), and lies 0.4 Å off the site, and one O atom has moved 1.1 Å towards the defect's site.", "At a charge of +3, HSE06 leaves a force of 1.1 eV/Å, net of any in the perfect cell, on an atom, so that state might gain up to some tenths of an eV by relaxing.", "HSE06 often makes so wide a gap too narrow, by a few tenths of an eV or, in the widest, by over 2 eV, so levels may lie further from one edge or both than is given, and one just inside the true gap may be missed."], "on_the_method": {"known_error": "Only two deep acceptors' levels were checked, which were 0.06 and 0.13 eV deeper than measured."}}, "run_times": {"this_property": ["Our DFT code, r²SCAN single point (16 atoms, 40 k-points): 7 s on 4 vCPUs (Intel Xeon 6975P-C).", "Our DFT code, HSE06 single point with band energies (16 atoms, 24 k-points, bands at 1 k-point): 62 s on 16 vCPUs (AMD EPYC).", "Our DFT code, r²SCAN single point with band energies (16 atoms, 96 k-points, bands at 4 k-points): 12 s on 4 vCPUs (AMD EPYC).", "Our DFT code, r²SCAN DFPT Γ-point phonons, permittivity and Born charges with their ground state (16 atoms, 40 k-points, further k-points of its own for the field's response): 46 s on 16 vCPUs (AMD EPYC).", "pydefect, finite-size charge corrections, 28 runs: 2 to 3 s each on 4 vCPUs (AMD EPYC), summing to 80 s.", "Its runs, timed or not, include those on the perfect crystal, and the semilocal search for the defect's structures."]}}